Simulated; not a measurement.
{"formula": "ZnPdPt2O6", "space_group": "Cmmm", "property": "effective masses", "method": {"name": "r²SCAN without spin–orbit coupling or phonons, as the bare bands' conductivity masses, averaged over each edge's carriers at 300 K", "program": "The DFT code and BoltzTraP2 26.3.1"}, "notes": ["A carrier's mass is the harmonic mean over directions.", "The distance to the next band is the least at one k-point, among the states within 0.1 eV of the edge.", "Coordinates of k are in the reciprocal axes of the conventional cell.", "The remaining notes are on the crystal's structure and ground state.", "The gap of an oxide of Zn, Cd, In or tetravalent Sn in r²SCAN is often half the real one."], "caution": "Some of these results are doubtful; see the notes after them.", "values": {"electron_mass_mₑ": 2.8, "electron_masses_by_direction_mₑ": {"along c": 1.9, "along b": 3.0, "along a": 4.6}, "electron_density_of_states_mass_mₑ": 4.2, "effective_density_of_conduction_states_at_300_K_per_cm3": 2.2e+20, "conduction_bottom_at": "near k = (0, 0.56, 0.5)", "distance_to_the_next_conduction_band_eV": 0.27, "hole_mass_mₑ": 1.4, "hole_masses_by_direction_mₑ": {"along c": 0.5, "along b": 11, "along a": 12}, "hole_density_of_states_mass_mₑ": 3.4, "effective_density_of_valence_states_at_300_K_per_cm3": 1.6e+20, "valence_top_at": "zone-boundary point k = (0, 1, 0.5)", "distance_to_the_next_valence_band_eV": 0.95}, "structure": {"cell": {"a": 7.097, "b": 9.95, "c": 3.156}, "sites": [["Zn", "2a", 0, 0, 0], ["Pd", "2b", 0.5, 0, 0], ["Pt", "4f", 0.25, 0.25, 0.5], ["O", "4j", 0, 0.1494, 0.5], ["O", "8p", 0.2108, 0.3719, 0]], "relaxed_in": "r²SCAN", "starting_structure": "a calculated one, made by putting other elements into a structure from the Materials Project or the Crystallography Open Database and relaxing it with the learned potential PET-OMat"}, "ground_state": {"method": "r²SCAN", "program": "dft", "energy_above_hull_meV_per_atom": 0, "magnetic_order": "none"}, "notes_on_the_results": {"notes": ["HSE06 puts the conduction bottom at zone-boundary point k = (0, 1, 0.5), so the electrons' masses may differ from these.", "The gap of these bands, 1.00 eV, is well under HSE06's with spin–orbit coupling, 2.18, so their edges may be other states than the real ones, or have other shapes."], "on_the_method": {"known_error": "These bands' gap is far from HSE06's, which our tests don't cover, and a light band's mass can then be off by a factor of two or more."}}, "run_times": {"this_property": ["r²SCAN single point with band energies, 3 runs (10 atoms, 105 k-points): from 6 s (bands at 1 k-point) to 21 s (bands at 80 k-points) on 4 vCPUs (AMD EPYC), summing to 37 s.", "r²SCAN single point with band energies, 4 runs (10 atoms, 105 k-points): from 8 s (bands at 276 k-points) to 14 s (bands at 256 k-points) on 16 vCPUs (AMD EPYC), summing to 40 s.", "BoltzTraP2, band interpolation and Boltzmann transport (10 atoms, 3 bands, 683 irreducible k-points): 41 s on 4 vCPUs (AMD EPYC).", "Together these used 16 vCPU-minutes."]}}